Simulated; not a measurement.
{"formula": "Zr15VO32", "space_group": "P1", "property": "refractive index and optical absorption", "method": {"name": "r²SCAN+U by independent particles, moved to HSE06's gap, without excitons, local fields, phonons or spin–orbit coupling", "program": "dft", "known_error": "We have no test on magnets, and in our tests on 54 other crystals with direct gaps over 1.2 eV, it missed the refractive index measured below the gap by 3% on average."}, "notes": ["In a magnet one shift for all transitions is crude, and those within an ion's own shell, which colour many such crystals, are missing.", "But for a few atoms, the crystal's cell is nearly 4 copies of a smaller one. The smaller cell's bands and phonon branches are folded into this one's zone, so a gap may be direct, or a state or mode lie at Γ, only by that folding.", "The onsets share the error of HSE06's gap. In our tests on seven magnetic oxides of Ti or V, HSE06's gap was 0.9 to 2.2 eV wider than the measured one.", "Coordinates of k are in the reciprocal axes of the conventional cell.", "The remaining notes are on the crystal's structure and ground state.", "r²SCAN+U can choose the wrong magnetic order, or give one to a crystal that really has none.", "A U can give moments to a compound with one d electron that really has none, as it does the metal SrVO₃, and VO₂, whose ions really pair."], "caution": "Some of these results are doubtful; see the notes after them.", "structure": {"cell": {"a": 5.176, "b": 10.287, "c": 10.709, "alpha": 98.96, "beta": 90.37, "gamma": 90.63}, "sites": [["Zr", "1a", 0, 0, 0], ["Zr", "1a", 0.0085, 0.0003, 0.5019], ["Zr", "1a", -0.002, 0.5074, 0.0067], ["Zr", "1a", 0.4194, 0.997, 0.7527], ["Zr", "1a", 0.4226, 0.5014, 0.254], ["Zr", "1a", 0.4222, 0.0012, 0.2502], ["Zr", "1a", 0.4922, 0.7256, 0.0388], ["Zr", "1a", 0.5141, 0.223, 0.5391], ["Zr", "1a", 0.5067, 0.7232, 0.5465], ["Zr", "1a", 0.5066, 0.2296, 0.0397], ["Zr", "1a", 0.914, 0.7165, 0.7937], ["Zr", "1a", 0.9181, 0.7271, 0.2932], ["Zr", "1a", 0.9265, 0.225, 0.7896], ["Zr", "1a", 0.9265, 0.2259, 0.2897], ["Zr", "1a", 1.0089, 0.5026, 0.5065], ["V", "1a", 0.4219, 0.4804, 0.7384], ["O", "1a", 0.1376, 0.8944, 0.8248], ["O", "1a", 0.1421, 0.8961, 0.3256], ["O", "1a", 0.1501, 0.3947, 0.3271], ["O", "1a", 0.1781, 0.4075, 0.8179], ["O", "1a", 0.2149, 0.14, 0.6591], ["O", "1a", 0.2068, 0.6373, 0.1666], ["O", "1a", 0.2091, 0.1404, 0.1577], ["O", "1a", 0.22, 0.6283, 0.6684], ["O", "1a", 0.1743, 0.6532, 0.9271], ["O", "1a", 0.2181, 0.1406, 0.9074], ["O", "1a", 0.2177, 0.6392, 0.4149], ["O", "1a", 0.2247, 0.1386, 0.4082], ["O", "1a", 0.2849, 0.3978, 0.0721], ["O", "1a", 0.284, 0.8942, 0.5755], ["O", "1a", 0.2768, 0.897, 0.0758], ["O", "1a", 0.304, 0.3962, 0.5751], ["O", "1a", 0.6594, 0.3396, 0.7161], ["O", "1a", 0.6399, 0.8323, 0.2186], ["O", "1a", 0.6502, 0.3342, 0.2162], ["O", "1a", 0.6449, 0.8319, 0.7193], ["O", "1a", 0.6702, 0.5839, 0.879], ["O", "1a", 0.7074, 0.0919, 0.882], ["O", "1a", 0.7087, 0.5877, 0.3862], ["O", "1a", 0.712, 0.0883, 0.3835], ["O", "1a", 0.7261, 0.092, 0.6354], ["O", "1a", 0.7248, 0.5863, 0.6343], ["O", "1a", 0.7179, 0.0906, 0.1324], ["O", "1a", 0.7175, 0.5912, 0.1341], ["O", "1a", 0.7821, 0.8321, 0.4701], ["O", "1a", 0.7671, 0.8337, 0.9665], ["O", "1a", 0.7946, 0.3299, 0.4688], ["O", "1a", 0.7941, 0.3325, 0.9624]], "relaxed_in": "r²SCAN+U (U = 1 eV on V)", "starting_structure": "a calculated one from the Materials Project"}, "values": {"refractive_index_at_long_wavelengths": 2.09, "electronic_permittivity": 4.37, "refractive_index_at_589_nm": 2.13, "refractive_index_at_589_nm_by_polarisation": {"at 4° from c": 2.08, "at 22° from b": 2.15, "at 20° from a": 2.16}, "birefringence_at_long_wavelengths": 0.066, "birefringence_at_589_nm": 0.072, "abbe_number": 40, "onset_of_direct_absorption_at_1_per_μm_eV": 3.37, "onset_above_band_gap_eV": 0.04, "onset_of_direct_absorption_at_10_per_μm_eV": 6.2, "direct_absorption_at_589_nm_per_μm": 0, "efficiency_of_an_ideal_solar_cell_0.5_μm_thick_by_direct_absorption_percent": 0.6}, "ground_state": {"method": "r²SCAN+U", "program": "dft", "energy_above_hull_meV_per_atom": 16, "magnetic_order": "ferromagnetic", "kind_of_order_is_decided_in_this_method": false}, "notes_on_the_results": {"notes": ["Every transition is moved up by 1.64 eV, which makes the least direct gap 3.33 eV, as in HSE06. That is also its band gap.", "The transition across r²SCAN+U's least direct gap, at the zone-boundary point k = (0.5, 0, −0.5), is forbidden or nearly so: its Kane energy 2|p|²/m is under 0.01 eV. No transition at that point up to 3.0 eV higher has a mean Kane energy of 1 eV.", "Some polarisation reaches 1 per μm at 3.35 eV, but from 3.58 to 4.41 eV none does, and only at 4.70 eV do they all. The first polarisation lies along a and the last at 16° from b, 77° apart. In between, the strongest absorption falls back to 0.00 per μm, at 3.72 eV.", "A weaker band lies below the main absorption, and the onset at 1 per μm may be either's.", "The remaining notes are on the crystal's structure and ground state.", "The magnetic order is undecided, since the lowest states are too close to rank with confidence."]}, "run_times": {"this_property": ["HSE06 single point with band energies (48 atoms, 12 k-points, bands at 6 k-points, spin-polarised): 5.9 min on 32 vCPUs (Intel Xeon).", "r²SCAN+U single point with independent-particle optics, 2 runs (48 atoms, 80 k-points, spin-polarised): 8.8 min (1 k-point for the optics, 145 empty bands) and 75 min (208 empty bands) on 16 vCPUs (AMD EPYC).", "Together these used 25 vCPU-hours."]}}